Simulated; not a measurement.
{"formula": "PbO2", "space_group": "Pbcn", "property": "shifts of the vibrations at Γ with pressure", "method": {"name": "harmonic modes at Γ, from force constants by perturbation theory in r²SCAN, in cells with 2% less and more volume, with the shape and atoms relaxed", "program": "The DFT code, with our own scripts for the modes and their slopes", "known_error": "In our only test on a metal, Sb, the slope was nearly twice the measured one, while in 14 insulators without moments, half of 62 measured slopes, all under 10 cm⁻¹ per GPa, were met within 0.4."}, "notes": ["A Grüneisen parameter is −d ln ν/d ln V, and a slope is that times the frequency over the bulk modulus, both at zero pressure and 0 K.", "In our tests, two codes' Grüneisen parameters differed by up to 0.15 for lines above 170 cm⁻¹, and mostly by up to 0.4 for those from 90 to 150, and none under 90 was compared. For a line near 90 cm⁻¹ that pressure softens fast, they were −5.9 and −4.4.", "In our tests on 20 non-magnetic metals in r²SCAN, 1.5 times the k-points along each axis changed the highest line's Grüneisen parameter by 3% or less in 18, and by 10 and 14% in the other two.", "The k-points can move a metal's low modes far: in our tests a denser mesh raised one by half in one metal, and made a large imaginary one real in another.", "The vibrations are calculated without spin–orbit coupling, which can shift them with such heavy atoms."], "caution": "Some of these results are doubtful; see the notes after them.", "values": {"highest_mode_slope_cm-1_per_GPa": 7.4, "highest_mode_gruneisen_parameter": 1.45, "least_gruneisen_parameter_of_modes_from_50_cm-1": -5.3, "modes": [{"frequency_cm-1": 82, "symmetry": "Ag", "allowed_in": "Raman", "gruneisen_parameter": 0.1, "slope_cm-1_per_GPa": 0.0, "kinetic_energy_and_motion": "Pb 95%"}, {"frequency_cm-1": 91, "symmetry": "B3g", "allowed_in": "Raman", "gruneisen_parameter": 1.0, "slope_cm-1_per_GPa": 0.7, "kinetic_energy_and_motion": "Pb 97%"}, {"frequency_cm-1": 91, "symmetry": "B1u", "allowed_in": "infrared", "gruneisen_parameter": -5.3, "slope_cm-1_per_GPa": -4.0, "kinetic_energy_and_motion": "O 76%, Pb 24%"}, {"frequency_cm-1": 106, "symmetry": "B1g", "allowed_in": "Raman", "gruneisen_parameter": 1.4, "slope_cm-1_per_GPa": 1.2, "kinetic_energy_and_motion": "Pb 97%"}, {"frequency_cm-1": 123, "symmetry": "B1g", "allowed_in": "Raman", "gruneisen_parameter": -0.1, "slope_cm-1_per_GPa": -0.1, "kinetic_energy_and_motion": "Pb 97%"}, {"frequency_cm-1": 126, "symmetry": "B3u", "allowed_in": "infrared", "gruneisen_parameter": 0.6, "slope_cm-1_per_GPa": 0.6, "kinetic_energy_and_motion": "Pb 97%"}, {"frequency_cm-1": 135, "symmetry": "Au", "allowed_in": "neither Raman nor infrared", "gruneisen_parameter": 0.2, "slope_cm-1_per_GPa": 0.2, "kinetic_energy_and_motion": "Pb 98%"}, {"frequency_cm-1": 138, "symmetry": "B3g", "allowed_in": "Raman", "gruneisen_parameter": 0.2, "slope_cm-1_per_GPa": 0.2, "kinetic_energy_and_motion": "O 69%, Pb 31%"}, {"frequency_cm-1": 151, "symmetry": "B3u", "allowed_in": "infrared", "gruneisen_parameter": 0.1, "slope_cm-1_per_GPa": 0.1, "kinetic_energy_and_motion": "O 92%"}, {"frequency_cm-1": 166, "symmetry": "B2g", "allowed_in": "Raman", "gruneisen_parameter": 1.5, "slope_cm-1_per_GPa": 2.0, "kinetic_energy_and_motion": "Pb 94%"}, {"frequency_cm-1": 207, "symmetry": "B2u", "allowed_in": "infrared", "gruneisen_parameter": -0.18, "slope_cm-1_per_GPa": -0.3, "kinetic_energy_and_motion": "O 93%"}, {"frequency_cm-1": 211, "symmetry": "B1u", "allowed_in": "infrared", "gruneisen_parameter": 1.67, "slope_cm-1_per_GPa": 2.9, "kinetic_energy_and_motion": "Pb 79%, O 21%"}, {"frequency_cm-1": 221, "symmetry": "Ag", "allowed_in": "Raman", "gruneisen_parameter": 0.16, "slope_cm-1_per_GPa": 0.3, "kinetic_energy_and_motion": "O 98%"}, {"frequency_cm-1": 231, "symmetry": "B3g", "allowed_in": "Raman", "gruneisen_parameter": 1.77, "slope_cm-1_per_GPa": 3.4, "kinetic_energy_and_motion": "Pb 69%, O 31%"}, {"frequency_cm-1": 232, "symmetry": "Au", "allowed_in": "neither Raman nor infrared", "gruneisen_parameter": 0.05, "slope_cm-1_per_GPa": 0.1, "kinetic_energy_and_motion": "O 100%"}, {"frequency_cm-1": 244, "symmetry": "B1g", "allowed_in": "Raman", "gruneisen_parameter": 1.81, "slope_cm-1_per_GPa": 3.6, "kinetic_energy_and_motion": "O 100%"}, {"frequency_cm-1": 304, "symmetry": "B2g", "allowed_in": "Raman", "gruneisen_parameter": 0.38, "slope_cm-1_per_GPa": 0.9, "kinetic_energy_and_motion": "O 96%"}, {"frequency_cm-1": 327, "symmetry": "B1u", "allowed_in": "infrared", "gruneisen_parameter": 1.54, "slope_cm-1_per_GPa": 4.1, "kinetic_energy_and_motion": "O 96%; stretches Pb–O"}, {"frequency_cm-1": 349, "symmetry": "Ag", "allowed_in": "Raman", "gruneisen_parameter": 1.03, "slope_cm-1_per_GPa": 2.9, "kinetic_energy_and_motion": "O 100%; stretches Pb–O"}, {"frequency_cm-1": 398, "symmetry": "B3g", "allowed_in": "Raman", "gruneisen_parameter": 1.19, "slope_cm-1_per_GPa": 3.9, "kinetic_energy_and_motion": "O 99%; stretches Pb–O"}, {"frequency_cm-1": 414, "symmetry": "B2u", "allowed_in": "infrared", "gruneisen_parameter": 1.23, "slope_cm-1_per_GPa": 4.2, "kinetic_energy_and_motion": "O 94%; stretches Pb–O"}, {"frequency_cm-1": 427, "symmetry": "B3u", "allowed_in": "infrared", "gruneisen_parameter": 1.13, "slope_cm-1_per_GPa": 3.9, "kinetic_energy_and_motion": "O 96%; stretches Pb–O"}, {"frequency_cm-1": 430, "symmetry": "B1u", "allowed_in": "infrared", "gruneisen_parameter": 1.67, "slope_cm-1_per_GPa": 5.9, "kinetic_energy_and_motion": "O 93%; stretches Pb–O"}, {"frequency_cm-1": 433, "symmetry": "B1g", "allowed_in": "Raman", "gruneisen_parameter": 1.68, "slope_cm-1_per_GPa": 5.9, "kinetic_energy_and_motion": "O 97%; stretches Pb–O"}, {"frequency_cm-1": 433, "symmetry": "B2g", "allowed_in": "Raman", "gruneisen_parameter": 1.07, "slope_cm-1_per_GPa": 3.8, "kinetic_energy_and_motion": "O 99%; stretches Pb–O"}, {"frequency_cm-1": 472, "symmetry": "Au", "allowed_in": "neither Raman nor infrared", "gruneisen_parameter": 1.97, "slope_cm-1_per_GPa": 7.6, "kinetic_energy_and_motion": "O 99%; stretches Pb–O"}, {"frequency_cm-1": 496, "symmetry": "B3u", "allowed_in": "infrared", "gruneisen_parameter": 1.91, "slope_cm-1_per_GPa": 7.7, "kinetic_energy_and_motion": "O 96%; stretches Pb–O"}, {"frequency_cm-1": 530, "symmetry": "Au", "allowed_in": "neither Raman nor infrared", "gruneisen_parameter": 1.5, "slope_cm-1_per_GPa": 6.5, "kinetic_energy_and_motion": "O 100%; stretches Pb–O"}, {"frequency_cm-1": 558, "symmetry": "B2u", "allowed_in": "infrared", "gruneisen_parameter": 1.46, "slope_cm-1_per_GPa": 6.7, "kinetic_energy_and_motion": "O 100%; stretches Pb–O"}, {"frequency_cm-1": 560, "symmetry": "Ag", "allowed_in": "Raman", "gruneisen_parameter": 1.65, "slope_cm-1_per_GPa": 7.6, "kinetic_energy_and_motion": "O 98%; stretches Pb–O"}, {"frequency_cm-1": 564, "symmetry": "B3g", "allowed_in": "Raman", "gruneisen_parameter": 1.55, "slope_cm-1_per_GPa": 7.1, "kinetic_energy_and_motion": "O 98%; stretches Pb–O"}, {"frequency_cm-1": 602, "symmetry": "B1g", "allowed_in": "Raman", "gruneisen_parameter": 1.52, "slope_cm-1_per_GPa": 7.5, "kinetic_energy_and_motion": "O 98%; stretches Pb–O"}, {"frequency_cm-1": 623, "symmetry": "B2g", "allowed_in": "Raman", "gruneisen_parameter": 1.45, "slope_cm-1_per_GPa": 7.4, "kinetic_energy_and_motion": "O 99%; stretches Pb–O"}], "bulk_modulus_GPa": 122, "percent_change_of_axes_for_1_percent_of_volume": {"a": 0.1, "b": 0.55, "c": 0.35}}, "measured": ["Measured: bulk modulus 141 GPa (II)."], "structure": {"cell": {"a": 5.044, "b": 5.949, "c": 5.479}, "sites": [["Pb", "4c", 0, 0.179, 0.25], ["O", "8d", 0.2325, 0.0958, 0.5722]], "relaxed_in": "r²SCAN", "starting_structure": "a measured one from the Crystallography Open Database"}, "ground_state": {"method": "r²SCAN", "program": "dft", "energy_above_hull_meV_per_atom": 0, "magnetic_order": "none"}, "notes_on_the_results": {"notes": ["If it's really a metal, free electrons largely hide the infrared lines.", "A separate calculation of its harmonic spectrum, by frozen waves, found no imaginary mode at its own wavevectors.", "The remaining notes are on the crystal's structure and ground state.", "The ground state's bands, in r²SCAN, touch or overlap only slightly, and that functional can close a real gap."]}, "run_times": {"this_property": ["r²SCAN relaxation in a fixed cell (12 atoms, 504 k-points, 1 step): 3 s on one H100 GPU.", "r²SCAN relaxation in a fixed cell, 3 runs (12 atoms, 504 k-points, 4 steps): 32 to 69 s each on 4 vCPUs (Intel Xeon), summing to 2.6 min.", "r²SCAN relaxation in a fixed cell, 4 runs (12 atoms, 504 k-points): from 13 s to 18 s (both of those: 3 steps) on 16 vCPUs (AMD EPYC), summing to 58 s.", "r²SCAN DFPT Γ-point phonons with their ground state, 3 runs (12 atoms, 504 k-points): 11 to 12 min each on 16 vCPUs (AMD EPYC), summing to 35 min.", "Together these used 9.8 vCPU-hours and 3 s of an H100."]}}